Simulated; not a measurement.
{"formula": "Li2NbBr6", "space_group": "R-3", "property": "refractive index and optical absorption", "method": {"name": "r²SCAN+rVV10 by independent particles, moved to HSE06's gap, without excitons, local fields, phonons or spin–orbit coupling", "program": "dft", "known_error": "We have no test on magnets, and in our tests on 54 other crystals with direct gaps over 1.2 eV, it missed the refractive index measured below the gap by 3% on average."}, "notes": ["The onsets share the error of HSE06's gap. In our one test on a magnet of a 4d or 5d metal HSE06's gap was about 2 eV wider than the measured one, and in 44 magnetic insulators of 3d metals it missed by 0.7 eV on average.", "Coordinates of k are in the reciprocal axes of the conventional cell.", "The remaining notes are on the crystal's structure and ground state.", "Without a U, the gap in r²SCAN+rVV10 of a compound with moments on an open d shell can be several times too narrow.", "r²SCAN+rVV10 can choose the wrong magnetic order, or give one to a crystal that really has none."], "caution": "Some of these results are doubtful; see the notes after them.", "structure": {"cell": {"a": 6.594, "c": 18.497}, "sites": [["Li", "6c", 0, 0, 0.3326], ["Nb", "3a", 0, 0, 0], ["Br", "18f", 0.0018, 0.3203, 0.0811]], "relaxed_in": "r²SCAN+rVV10", "starting_structure": "a calculated one, made by putting other elements into a structure from the Materials Project or the Crystallography Open Database and relaxing it with the learned potential PET-OMat"}, "values": {"refractive_index_at_long_wavelengths": 2.14, "electronic_permittivity": 4.57, "refractive_index_at_589_nm": 2.01, "refractive_index_at_589_nm_by_polarisation": {"across c": 2.0, "along c": 2.05}, "birefringence_at_long_wavelengths": 0.081, "birefringence_at_589_nm": 0.21, "abbe_number": null, "onset_of_direct_absorption_at_1_per_μm_eV": 1.42, "onset_above_band_gap_eV": 0.12, "onset_of_direct_absorption_at_10_per_μm_eV": 3.34, "direct_absorption_at_589_nm_per_μm": 0, "efficiency_of_an_ideal_solar_cell_0.5_μm_thick_by_direct_absorption_percent": 17.6}, "ground_state": {"method": "r²SCAN+rVV10", "program": "dft", "energy_above_hull_meV_per_atom": 16, "magnetic_order": "ferromagnetic", "kind_of_order_is_decided_in_this_method": false}, "notes_on_the_results": {"notes": ["Every transition is moved up by 1.04 eV, which makes the least direct gap 1.32 eV, as in HSE06. That is also its band gap, to within 0.02 eV.", "The transition across r²SCAN+rVV10's least direct gap, at a point near k = (0.51, −0.02, 0.19), is forbidden or nearly so: its Kane energy 2|p|²/m is under 0.01 eV. The first transition at that point whose mean Kane energy is 1 eV or more lies 2.64 eV higher.", "Some polarisation reaches 1 per μm at 1.34 eV, and at 1.49 eV all of them do, a spread of 0.15 eV. By axis, it is first reached at 1.40 eV across c and 1.46 eV along c.", "Up to 8 eV, the mean ε₂, smoothed by 0.1 eV, has peaks of 2.0 at 1.7 eV, 3.9 at 4.0 eV, 4.0 at 6.3 eV and 3.1 at 7.8 eV.", "The mean index rises by 0.4280 from 656 to 486 nm, for an Abbe number of 2.4, which doesn't count, since the crystal absorbs at or near those wavelengths.", "The mean indices, the absorption, its onsets and the efficiency are from n and k averaged over the three principal polarisations, whose permittivities are the eigenvalues of the complex tensor. The electronic permittivity is the mean of those eigenvalues in the static limit, and so needn't be the mean index squared. At 589 nm the three polarisations have indices of 1.91, 2.00 and 2.12. The calculated state has less symmetry than the space group, so the principal polarisations aren't those that the space group singles out, and this spectrum is that of one domain. A figure across c is from ε averaged over that plane.", "Sunlight (AM1.5G) offers 35.7 mA/cm² above the band gap of 1.31 eV, of which a film 500 nm thick on a mirror, with no reflection at its front, absorbs 19.3. With only the radiative loss of a perfect absorber with that gap, a film's efficiency would be 17.6%. That is as uncertain as the absorption near the edge.", "The shift exceeds the gap that it corrects, so the strength of the absorption near the edge is uncertain. Where that absorption is strong, the index is uncertain too, even at long wavelengths. In a magnet one shift for all transitions is crude, and those within an ion's own shell, which colour many such crystals, are missing. Its magnetic order, with its orbitals, has less symmetry than the given structure, and so adds to any difference between polarisations. Domains, or warmth, would average that part out. Local fields would lower the index and the absorption most for light polarised perpendicular to its layers. In our tests on four layered semiconductors, that index less the one within the layers was 0.2 to 0.6 too high, so a large birefringence may be half the real one, and a small one many times too small or of the wrong sign.", "The order of its orbitals, or a slight distortion, splits polarisations that the given structure makes alike, so the spread of the onsets is unsure, and the birefringence may owe something to that order.", "The remaining notes are on the crystal's structure and ground state.", "The magnetic order is undecided, since the lowest states are too close to rank with confidence.", "A distortion to a lower symmetry strains the crystal by up to 0.5% and shifts atoms by up to 0.02 Å, which is averaged out in the structure that is given."]}, "run_times": {"this_property": ["HSE06 single point with band energies (9 atoms, 48 k-points, bands at 6 k-points, spin-polarised): 59 s on 16 vCPUs (Intel Xeon).", "r²SCAN+rVV10 single point with independent-particle optics (9 atoms, 180 k-points, 79 bands, k·p interpolation between the k-points, spin-polarised): 70 s on 16 vCPUs (Intel Xeon).", "r²SCAN+rVV10 single point with independent-particle optics (9 atoms, 180 k-points, 1 k-point for the optics, 17 empty bands, spin-polarised): 58 s on 16 vCPUs (Intel Xeon).", "Together these used 50 vCPU-minutes."]}}